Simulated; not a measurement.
{"formula": "CoIn(BO3)2", "space_group": "R-3", "property": "effective masses", "method": {"name": "r²SCAN+U without spin–orbit coupling or phonons, as the bare bands' conductivity masses, averaged over each edge's carriers at 300 K", "program": "The DFT code and BoltzTraP2 26.3.1", "known_error": "We have no test on bands as narrow as its electrons', whose masses depend strongly on the functional and the U, and whose real carriers often hop as small polarons."}, "notes": ["A carrier's mass is the harmonic mean over directions.", "The distance to the next band is the least at one k-point, among the states within 0.1 eV of the edge.", "Coordinates of k are in the reciprocal axes of the conventional cell.", "The remaining notes are on the crystal's structure and ground state.", "In a compound of low-spin Fe, Co or Ni without moments, the gap in r²SCAN+U can be too wide as well as too narrow."], "structure": {"cell": {"a": 4.638, "c": 14.679}, "sites": [["Co", "3a", 0, 0, 0], ["In", "3b", 0, 0, 0.5], ["B", "6c", 0, 0, 0.2599], ["O", "18f", 0.0247, 0.3846, 0.4101]], "relaxed_in": "r²SCAN+U (U = 2.3 eV on Co)", "starting_structure": "a calculated one from the Alexandria database"}, "values": {"electron_mass_mₑ": 6.2, "electron_masses_by_direction_mₑ": {"in the ab plane": 6.6, "along c": 5.7}, "electron_density_of_states_mass_mₑ": 18, "effective_density_of_conduction_states_at_300_K_per_cm3": 1.9e+21, "conduction_bottom_at": "near k = (0.43, −0.28, 0.97)", "distance_to_the_next_conduction_band_eV": 0.05, "hole_mass_mₑ": 2.5, "hole_masses_by_direction_mₑ": {"in the ab plane": 3.5, "along c": 1.6}, "hole_density_of_states_mass_mₑ": 9.5, "effective_density_of_valence_states_at_300_K_per_cm3": 7.4e+20, "valence_top_at": "near k = (0.52, −0.22, 0.76)", "distance_to_the_next_valence_band_eV": 0.1}, "ground_state": {"method": "r²SCAN+U", "program": "dft", "energy_above_hull_meV_per_atom": 29, "magnetic_order": "none"}, "notes_on_the_results": {"notes": ["The conduction band comes within 0.02 eV of its bottom at a point near k = (0.43, −0.29, 0.96) too.", "The valence band comes within 0.02 eV of its top at a point near k = (0.51, −0.23, 0.76) too.", "The remaining notes are on the crystal's structure and ground state.", "The crystal's relaxation began in space group P-1 with 10 atoms in the primitive cell, and ended within 0.03 Å of the higher symmetry of space group R-3."]}, "run_times": {"this_property": ["r²SCAN+U single point with band energies, 6 runs (10 atoms, 448 k-points): from 8 s (bands at 304 k-points) to 14 s (bands at 320 k-points) on 16 vCPUs (AMD EPYC), summing to 65 s.", "BoltzTraP2, band interpolation and Boltzmann transport (10 atoms, 5 bands, 702 irreducible k-points): 31 s on 4 vCPUs (AMD EPYC).", "Together these used 19 vCPU-minutes."]}}